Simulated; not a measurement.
{"formula": "SrPt3As", "space_group": "P4mm", "property": "optical response and colour of a metal", "method": {"name": "r²SCAN", "program": "dft", "known_error": "In our tests on 21 metals, its reflectance near 633 nm missed the measured one by 4 percentage points in the median, but by 19 to 28 in copper, TiN and AuAl₂, and in an earlier test by 38 in VN."}, "notes": ["The spectrum is that of independent particles, without local fields or spin–orbit coupling. The free electrons' damping isn't calculated, but taken as 0.1 eV. The transitions between bands are smeared by 0.1 eV, and their lifetimes, which would smooth peaks and dips, are left out.", "A reflectance is a flat surface's at normal incidence, and the colour is that of its mirror reflection in daylight. They and ε are means over polarisations. The film is free-standing and has that mean ε, and the sunlight is AM1.5G. The sphere is far smaller than the wavelength, and a value for a range is a mean over photon energy.", "The lowest plasmon is taken as the first energy at which ε₁ rises through zero with an ε₂ under 2, or under 5 if that zero is sharp. The strongest peak of energy loss can lie far higher. Over 8 eV ε₁ often grazes zero, so the plasmon can be many eV wide, and another zero could have counted. Its energy hasn't been tested against measurement."], "structure": {"cell": {"a": 4.166, "c": 5.575}, "sites": [["Sr", "1a", 0, 0, 0], ["Pt", "1b", 0.5, 0.5, 0.1529], ["Pt", "2c", 0.5, 0, 0.4884], ["As", "1b", 0.5, 0.5, 0.7289]], "relaxed_in": "r²SCAN", "starting_structure": "a calculated one, made by putting other elements into a structure from the Materials Project or the Crystallography Open Database and relaxing it with the learned potential PET-OMat"}, "values": {"unscreened_plasma_energy_of_free_electrons_eV": 4.67, "least_unscreened_plasma_energy_over_polarisations_eV": 4.12, "polarisation_of_plasmon_and_onset": "along c", "lowest_plasmon_eV": 13.95, "interband_onset_eV": null, "reflectance_percent": {"450 nm": 54, "550 nm": 58, "633 nm": 60, "650 nm": 61}, "permittivity_at_633_nm": {"ε1": -6.3, "ε2": 19}, "interband_ε2": {"0.5 eV": 43, "0.75 eV": 28, "1 eV": 25, "1.25 eV": 32, "1.5 eV": 36, "2 eV": 18, "3 eV": 9.7, "5 eV": 5.7}, "plasmonic_quality_−ε1/ε2_at_633_nm": 0.33, "colour_CIELAB": {"L*": 81, "a*": 1, "b*": 4, "C*": 4}, "sunlight_absorbed_by_an_opaque_piece_percent": 39, "daylight_through_a_10_nm_film_percent": 26, "width_of_hyperbolic_range_eV": 0.0, "absorption_of_a_small_sphere_in_water_um2_per_um3": {"400 to 700 nm": 20, "700 to 1350 nm": 4.5}, "mean_interband_ε2_from_800_to_2500_nm": 31}, "ground_state": {"method": "r²SCAN", "program": "dft", "energy_above_hull_meV_per_atom": 27, "magnetic_order": "none"}, "notes_on_the_results": {"notes": ["The free electrons' plasma energy is 4.67 eV (4.1 across c and 5.6 along c). The plasmon is given for light polarised along c, where the crystal conducts best. That polarisation's ε₁ first rises through zero at 4.69 eV, but with an ε₂ of 5.4 that is too damped to count as a plasmon. The lowest zero that is sharp, or has little loss, is the plasmon at 13.95 eV.", "Up to 8 eV, the mean ε₂ of the transitions between bands has a local peak of 37 at 1.4 eV. For light polarised along c, the ε₂ of the transitions between bands is already over 1 at 0.3 eV, the lowest energy that is looked at, so no onset is given. A clear window, in which it stays under 1 just above the plasmon, is looked for only where the plasmon lies under 5 eV.", "At 633 nm, depending on the polarisation, it reflects 59% across c and 62% along c, a contrast of 2 points by the unrounded values.", "The absorption of a small sphere of it in water has no strong, clear peak between 0.5 and 5 eV, but rises to 68 μm² per μm³ by 5 eV. The sphere's plasmon needs ε₁ near −3.5 and a small ε₂.", "From 0.86 eV to 1.44 eV, ε₁ is negative for one polarisation and positive for another, and that is the widest of several such stretches. But to count as hyperbolic it has to be larger in size than ε₂ in both, and no such range is 0.05 eV wide. Within that stretch it comes nearest at 1.09 eV, where ε is 9.2 + 30i across c and −8.2 + 26i along c."]}, "run_times": {"this_property": ["r²SCAN single point with independent-particle optics (5 atoms, 640 k-points, 320-point k-mesh for the optics, 90 bands, k·p interpolation between the k-points): 49 s on 4 vCPUs (AMD EPYC)."]}}